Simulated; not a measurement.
{"compound": "Ga(iPr-guan)2H", "formula": "C18H41GaN6", "g_per_mol": 411.3, "ligands_with_charges_guessed_from_their_bond_lengths": {"iPr-guan": "CC(C)N=C(N(C)C)[N-]C(C)C, bound by 2 N in the start", "H": "[H-], bound by 1 H in the start"}, "crystal": "This packing is hypothetical. The start is the measured structure of Al(iPr-guan)2H (at 206 K, Brazeau et al., 2006, doi:10.1021/ic051856d; COD 4331914), with its Al replaced by Ga. A real crystal of the compound, if there is one, may pack or join in another way, which would probably make it less volatile. As it's used here, it's in P2_1/c and is made of molecules, with 4 C18H41GaN6 in a primitive cell.", "method": "Plane-wave PAW DFT in VASP 6.6.1, at 520 eV, without spin–orbit coupling. rev-vdW-DF2 relaxed the crystal, with its cell and in its starting symmetry unless a mode at Γ proved clearly unstable, and the free molecule. r²SCAN-D4, r²SCAN+rVV10 and, in all but the dearest crystals, PBE0-D4 are single points on those structures. The compound is taken to stay this crystal and to evaporate whole: melting, other crystal forms, the loss of a ligand and decomposition weren't calculated, so a value doesn't show that it can be sublimed. Each molecule is in a cube that keeps it over 9 Å from its images, with a dipole correction. The crystal's k-mesh is 2×2×1 for its energies, in a primitive cell of 9.0×13.3×18.8 Å, and repeats over at least 10.5 Å for its relaxation. PBE0's exact exchange is cut off at 7 Å in both phases. No larger or smaller molecule was tried in the vapour. Its vibrations weren't calculated, so it has no vapour pressure, and the crystal's stability is untested.", "known_errors": ["In a check against measurements, rev-vdW-DF2 met our marks for enthalpies and temperatures, but missed our mark for changes between like compounds. They're mostly halides, carbonyls, cyclopentadienyls and β-diketonates, with no amide or alkoxide. Some vibrations, single points and gases' shapes were redone after its first scores.", "On 69 measured crystals the enthalpy's mean error was 13% in rev-vdW-DF2, 13% in r²SCAN-D4, 19% in r²SCAN+rVV10 and 11% in PBE0-D4, with biases of +8%, +3%, +17% and +3%. Part of that is the measurements', as two of one compound differ by 13% on average, in the 39 that have several. In rev-vdW-DF2 the change between 92 like pairs was off by 14 kJ/mol (81% of its mean size), with the right sign in 40 of the 53 changes of 10 kJ/mol or more.", "On 29, the kelvins at which a measured pressure is reached were off by 8%, 12%, 8% and 12%, in that order of methods, and the pressures by a mean 1.0, 1.6, 1.0 and 1.7 powers of ten. For the 16 metal-organics, hypothetical packings included, log10 of the calculated pressure over the measured one averaged +1.2, +1.9, +0.1 and +2.4, and 9 M(acac)3's entropies of sublimation were 12 to 20% too high, which r²SCAN+rVV10's high enthalpies offset.", "Hypothetical packings were off by 24% in 25 enthalpies and 15% in 6 temperatures, in rev-vdW-DF2. The worst temperature, ZrBr4's, was off by -44%.", "A second DFT program, our DFT code, repeated 44 early crystals' static energies on the same structures. It differed by a mean 1.5% in r²SCAN+rVV10, but was always lower in rev-vdW-DF2: by 4 to 7% for compounds with carbon, and by up to 18% for halides.", "In small crystals, 680 eV (six tested) or finer grids (five) moved the static energies by 0.6% at most. Another 3 Å on the least vacuum and the mesh's least repeat (eleven) moved them by up to 0.3%, or 2% in SbI3. A larger cell for the vibrations moved six crystals' entropies by up to 1.6%, and their lowest optical modes by up to 7%, but in 39 whose first cell had forces of over 0.04 eV/Å it moved the entropy by up to 6%, and in 17 of those a low mode by 10 to 58%. ", "For a random 30 early molecules of over 35 atoms, a longer search of the gas's shapes, from another seed, gained at most 0.6 kJ/mol (0.3% of the static energy). "], "spin": {"net_unpaired_electrons": "0", "about": "No other spin of the crystal's own molecule was calculated."}, "sublimation": [{"change": "Ga(iPr-guan)2H, crystal → Ga(iPr-guan)2H, gas", "static_energy_kJ_per_mol": {"rev-vdW-DF2": 130.0, "r²SCAN-D4": 117.4, "r²SCAN+rVV10": 137.1, "PBE0-D4": 107.7, "range": "29.4 kJ/mol, 24% of their mean size"}, "enthalpy_at_298_K_kJ_per_mol_guessed_as_2RT_less": {"rev-vdW-DF2": 125.0, "r²SCAN-D4": 112.5, "r²SCAN+rVV10": 132.1, "PBE0-D4": 102.8, "range": "29.3 kJ/mol, 25% of their mean size"}}], "parts_of_the_first_static_energy_kJ_per_mol": {"parting_the_rigid_molecules_in_rev-vdW-DF2": 139.3, "their_relaxing_in_the_gas_in_rev-vdW-DF2": -9.3, "the_D4_term_of_r²SCAN-D4": 84.4, "the_D4_term_of_PBE0-D4": 131.7}, "in_rev-vdW-DF2": {"mean_bonds_Å": {"relaxed_crystal": {"Ga–N": 2.074}, "gas": {"Ga–N": 2.087}}, "crystal": {"density_g_per_cm3": 1.225, "short_contacts_between_molecules_Å": {"H···H": 2.13, "C···H": 2.78, "C···C": 3.48, "Ga···C": 4.13}, "space_group": "P2_1/c", "hall_symbol": "-P 2ybc", "cell_Å_and_degrees": [13.338, 9.023, 18.764, 90.0, 99.125, 90.0], "fractional_sites": "Ga 0.2457 0.0482 0.2020; N 0.1476 0.6676 0.2569; N 0.3803 0.1329 0.0381; N 0.1459 0.8786 0.1785; N 0.2663 0.8700 0.2763; N 0.3727 0.0338 0.1560; N 0.2355 0.1527 0.0996; C 0.0392 0.6363 0.2486; C 0.2125 0.5630 0.3013; C 0.4843 0.1874 0.0472; C 0.3216 0.1515 0.9666; C 0.1428 0.8224 0.0486; C 0.9817 0.8778 0.0956; C 0.1829 0.9230 0.3835; C 0.3660 0.9847 0.3815; C 0.4124 0.7722 0.1293; C 0.5167 0.9113 0.2312; C 0.0950 0.3246 0.0972; C 0.2713 0.4239 0.0987; C 0.0877 0.8092 0.1141; C 0.2802 0.8757 0.3555; C 0.4540 0.9241 0.1559; C 0.1973 0.2979 0.0725; C 0.1852 0.8017 0.2380; C 0.3309 0.1089 0.0966; H 0.9955 0.7321 0.2250; H 0.0170 0.6138 0.3018; H 0.0181 0.5383 0.2141; H 0.2035 0.5690 0.3589; H 0.2923 0.5846 0.2964; H 0.1934 0.4491 0.2820; H 0.5148 0.1964 0.1050; H 0.4859 0.2990 0.0230; H 0.5343 0.1149 0.0208; H 0.3649 0.1055 0.9262; H 0.3048 0.2687 0.9523; H 0.2498 0.0904 0.9632; H 0.2186 0.7723 0.0598; H 0.1517 0.9399 0.0351; H 0.0992 0.7653 0.0018; H 0.9372 0.8654 0.1399; H 0.9391 0.8257 0.0470; H 0.9882 0.9971 0.0845; H 0.1202 0.8445 0.3669; H 0.1587 0.0334 0.3620; H 0.1957 0.9289 0.4430; H 0.4375 0.9508 0.3643; H 0.3786 0.9925 0.4409; H 0.3462 0.0956 0.3589; H 0.3739 0.7784 0.0729; H 0.3577 0.7322 0.1632; H 0.4744 0.6907 0.1320; H 0.5434 0.0210 0.2520; H 0.5829 0.8384 0.2304; H 0.4697 0.8629 0.2685; H 0.0425 0.2322 0.0807; H 0.0597 0.4279 0.0737; H 0.1049 0.3333 0.1566; H 0.3443 0.4115 0.0788; H 0.2870 0.4256 0.1582; H 0.2387 0.5320 0.0800; H 0.0796 0.6898 0.1253; H 0.3033 0.7659 0.3794; H 0.5050 0.9621 0.1187; H 0.1837 0.2998 0.0126; H 0.2239 0.1819 0.2518"}, "gas": {"Ga(iPr-guan)2H": {"search": "The learned potential OrbMol-v2 relaxed 40 shaken starts, with any groups turned, and no other isomer tried. DFT relaxed the shape that it has in the crystal's start, and the potential's lowest. They ended within 0.3 kJ/mol.", "ligand_atoms_at_bonding_distance": "Ga has 1 H and 4 N", "dipole_D": 2.34, "structure_Å": "Ga 0.457 -0.556 0.073; N 1.630 2.583 2.034; N -2.578 -1.428 -2.186; N 1.128 1.332 0.052; N 0.622 0.391 2.018; N -1.516 -0.860 -0.114; N -0.247 -0.847 -1.958; C 2.866 3.222 1.622; C 1.086 3.028 3.300; C -3.503 -2.447 -1.724; C -2.738 -1.016 -3.565; C -0.252 2.576 -1.578; C 2.239 2.362 -1.891; C 2.706 -0.354 3.153; C 0.462 -1.357 3.707; C -2.651 0.961 1.112; C -2.989 -1.447 1.770; C 1.698 -1.273 -3.360; C 0.197 -3.183 -2.687; C 1.103 2.471 -0.870; C 1.199 -0.088 3.281; C -2.734 -0.485 0.608; C 0.262 -1.691 -3.047; C 1.136 1.458 1.393; C -1.468 -1.053 -1.446; H 3.289 2.696 0.759; H 3.604 3.181 2.447; H 2.716 4.285 1.356; H 1.737 2.771 4.159; H 0.097 2.579 3.453; H 0.973 4.127 3.281; H -3.188 -2.819 -0.743; H -3.507 -3.299 -2.431; H -4.538 -2.066 -1.649; H -3.784 -0.703 -3.732; H -2.511 -1.829 -4.283; H -2.082 -0.161 -3.772; H -1.058 2.746 -0.848; H -0.464 1.643 -2.124; H -0.250 3.416 -2.290; H 3.221 2.299 -1.399; H 2.243 3.231 -2.567; H 2.110 1.453 -2.496; H 3.251 0.561 2.871; H 2.891 -1.114 2.378; H 3.123 -0.717 4.106; H -0.601 -1.145 3.897; H 0.899 -1.770 4.629; H 0.527 -2.123 2.917; H -2.559 1.661 0.268; H -1.773 1.081 1.765; H -3.559 1.223 1.679; H -3.065 -2.489 1.424; H -3.921 -1.188 2.298; H -2.158 -1.394 2.488; H 1.732 -0.233 -3.715; H 2.127 -1.917 -4.143; H 2.327 -1.353 -2.459; H -0.838 -3.501 -2.483; H 0.798 -3.380 -1.785; H 0.587 -3.803 -3.510; H 1.242 3.395 -0.280; H 1.053 0.657 4.088; H -3.584 -0.542 -0.096; H -0.329 -1.539 -3.972; H 1.446 -1.761 0.232"}}}, "run_times": ["r²SCAN single point on a molecule, to choose its spin, in VASP (66 atoms): 107 s on 16 vCPUs (AMD EPYC).", "rev-vdW-DF2 relaxation of a crystal and its cell in VASP (264 atoms): 3,577 s on 32 vCPUs (Intel Xeon).", "single points on a crystal, up to r²SCAN+rVV10, in VASP (264 atoms): 883 s on 32 vCPUs (AMD EPYC).", "single points on a crystal, up to PBE0, in VASP (264 atoms): 7,068 s on 32 vCPUs (AMD EPYC).", "rev-vdW-DF2 single point on a molecule in its crystal's shape, in VASP (66 atoms): 173 s on 16 vCPUs (AMD EPYC).", "a search of a molecule's shapes, with the learned potential OrbMol-v2 (66 atoms): 448 s on 8 vCPUs (AMD EPYC).", "rev-vdW-DF2 relaxation of a molecule in VASP, 2 runs (66 atoms): 1,437 to 2,369 s each on 16 vCPUs (Intel Xeon).", "single points on a molecule, up to r²SCAN+rVV10, in VASP (66 atoms): 774 s on 16 vCPUs (Intel Xeon).", "single points on a molecule, up to PBE0, in VASP (66 atoms): 504 s on 16 vCPUs (AMD EPYC)."]}